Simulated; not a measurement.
{"formula": "C16H12Cl2O2S", "space_group": "P-1", "property": "refractive index and optical absorption", "method": {"name": "r²SCAN+rVV10 by independent particles, moved to HSE06's gap, without excitons, local fields, phonons or spin–orbit coupling", "program": "dft", "known_error": "In our tests on three crystals of molecules or rare-gas atoms the refractive index was 6 to 9% too high, partly because their relaxed cells are denser than the measured ones."}, "notes": ["Local fields, which are strong in a molecule or a molecular ion, would lower the index most along its bonds, and can halve the birefringence, though they hardly changed a carbonate's.", "The onsets rest on HSE06's gap, which is too narrow in such crystals, and leave out excitons, which lower a real edge and so take back much of that error, or reverse it. In our two tests, that gap lay 0.3 and 0.4 eV above the measured edge of absorption.", "Coordinates of k are in the reciprocal axes of the conventional cell.", "The remaining notes are on the crystal's structure and ground state.", "In a crystal of molecules, the gap in r²SCAN+rVV10 was typically 35 to 45% narrower than by G₀W₀ in our tests."], "values": {"refractive_index_at_long_wavelengths": 1.9, "electronic_permittivity": 3.61, "refractive_index_at_589_nm": 2.0, "refractive_index_at_589_nm_by_polarisation": {"at 18° from a": 1.61, "at 21° from b": 1.96, "at 24° from c": 2.36}, "birefringence_at_long_wavelengths": 0.584, "birefringence_at_589_nm": 0.748, "abbe_number": 10, "onset_of_direct_absorption_at_1_per_μm_eV": 3.51, "onset_above_band_gap_eV": 0.04, "onset_of_direct_absorption_at_10_per_μm_eV": 3.52, "direct_absorption_at_589_nm_per_μm": 0, "efficiency_of_an_ideal_solar_cell_0.5_μm_thick_by_direct_absorption_percent": 1.2}, "structure": {"cell": {"a": 7.31, "b": 9.727, "c": 11.025, "alpha": 71.9, "beta": 86.11, "gamma": 69.44}, "sites": [["C", "2i", 0.0103, 0.4606, 0.3263], ["C", "2i", 0.0133, 0.6574, 0.8455], ["C", "2i", 0.0249, 0.2132, 0.1133], ["C", "2i", 0.0389, 0.3271, 0.2785], ["C", "2i", 0.1134, 0.0631, 0.1909], ["C", "2i", 0.127, 0.1764, 0.355], ["C", "2i", 0.1641, 0.0456, 0.3164], ["C", "2i", 0.2493, 0.9177, 0.4284], ["C", "2i", 0.2611, 0.9775, 0.5243], ["C", "2i", 0.2881, 1.0026, 0.7374], ["C", "2i", 0.3346, 0.9107, 0.6557], ["C", "2i", 0.3601, 0.9412, 0.8629], ["C", "2i", 0.4517, 0.7549, 0.7045], ["C", "2i", 0.4584, 0.3127, 0.6219], ["C", "2i", 0.4794, 0.3085, 0.1692], ["C", "2i", 0.4755, 0.7862, 0.9082], ["H", "2i", 0.0357, 0.5622, 0.5753], ["H", "2i", 0.0855, 0.5434, 0.9108], ["H", "2i", 0.0966, 0.4343, 0.7341], ["H", "2i", 0.1459, 0.4846, 0.3253], ["H", "2i", 0.1366, 0.9652, 0.1574], ["H", "2i", 0.1898, 0.1212, 0.703], ["H", "2i", 0.3233, 1.012, 0.9261], ["H", "2i", 0.3588, 0.3081, 0.5551], ["H", "2i", 0.3893, 0.4292, 0.1319], ["H", "2i", 0.4113, 0.4274, 0.6331], ["H", "2i", 0.4687, 0.2248, 0.7135], ["H", "2i", 0.492, 0.6813, 0.6436], ["O", "2i", 0.1728, 0.717, 0.3448], ["O", "2i", 0.1887, 0.1356, 0.4797], ["S", "2i", 0.3013, 0.7222, 0.4417], ["Cl", "2i", 0.0472, 0.7559, 0.0434], ["Cl", "2i", 0.438, 0.2913, 0.9339]], "relaxed_in": "r²SCAN+rVV10", "starting_structure": "a measured one from the Crystallography Open Database"}, "ground_state": {"method": "r²SCAN+rVV10", "program": "dft", "energy_above_hull_meV_per_atom": 238, "magnetic_order": "none"}, "notes_on_the_results": {"notes": ["Every transition is moved up by 0.65 eV, which makes the least direct gap 3.51 eV, as in HSE06. The band gap in HSE06 is 3.48 eV, and without phonons nothing is absorbed between the two.", "The transition across r²SCAN+rVV10's least direct gap, at a point near k = (0.33, 0.17, 0.17), is weak: its Kane energy 2|p|²/m is 0.34 eV, as a mean over polarisations. The first transition at that point whose mean Kane energy is 1 eV or more lies 0.11 eV higher. But absorption is strong just above that gap, so the transition across the least direct gap doesn't describe the edge.", "Some polarisation reaches 1 per μm at 3.51 eV, and at 3.74 eV all of them do, a spread of 0.23 eV. The first polarisation lies at 25° from c and the last at 24° from a, 87° apart.", "Up to 11 eV, the mean ε₂, smoothed by 0.1 eV, has 5 peaks, of which the lowest in energy and the most prominent are 8.1 at 3.7 eV, 3.2 at 5.6 eV, 3.1 at 6.2 eV and 1.3 at 8.1 eV.", "The remaining notes are on the crystal's structure and ground state.", "Its volume ends 6% smaller than in the measured structure from which it began. The calculation leaves out thermal and zero-point expansion."]}, "run_times": {"this_property": ["HSE06 single point with band energies (66 atoms, 18 k-points, bands at 9 k-points): 58 s on 32 vCPUs (Intel Xeon).", "r²SCAN+rVV10 single point with independent-particle optics (66 atoms, 36 k-points, 273 bands, k·p interpolation between the k-points): 36 s on 16 vCPUs (AMD EPYC).", "r²SCAN+rVV10 single point with independent-particle optics (66 atoms, 36 k-points, 1 k-point for the optics, 94 empty bands): 28 s on 16 vCPUs (AMD EPYC).", "Together these used 48 vCPU-minutes."]}}